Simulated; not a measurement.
{"formula": "C8H12I2Se", "space_group": "C2/c", "property": "Bader charges", "method": {"name": "r²SCAN+rVV10, with Bader's analysis of the density", "program": "our DFT code", "known_error": "In our tests on over 100 crystals, our DFT code's and VASP's mean charges of an element differed by 0.01 e in the median, and by about 0.3 e at most, in perchlorates, where our DFT code's match a calculation with all the electrons."}, "notes": ["Sites are numbered by element in the order of the structure's list, and are given only where an element's atoms differ by 0.05 e or more.", "A Bader charge is not an oxidation state: in a salt it's usually smaller, and in an alloy it also counts how the atoms share the space.", "Our own script averages the atoms' charges, and gives any maximum of the density on a bond between two like atoms of a non-metal or metalloid to those atoms.", "The values leave out spin–orbit coupling.", "The remaining notes are on the crystal's structure and ground state.", "In a crystal of molecules, the gap in r²SCAN+rVV10 was typically 35 to 45% narrower than by G₀W₀ in our tests."], "structure": {"cell": {"a": 13.304, "b": 10.221, "c": 7.795, "beta": 96.97}, "sites": [["C", "8f", 0.0173, 0.2252, 0.0196], ["C", "8f", 0.0741, 0.1536, 0.4206], ["C", "8f", 0.0829, 0.305, 0.1545], ["C", "8f", 0.1366, 0.2373, 0.3119], ["H", "8f", 0.0098, 0.2919, 0.5854], ["H", "8f", 0.0496, 0.0647, 0.3503], ["H", "8f", 0.0655, 0.1528, 0.9652], ["H", "8f", 0.1231, 0.1212, 0.5356], ["H", "8f", 0.1378, 0.361, 0.0913], ["H", "8f", 0.1816, 0.3088, 0.3914], ["Se", "4e", 0, 0.4423, 0.25], ["I", "8f", 0.2408, 0.3882, 0.7721]], "relaxed_in": "r²SCAN+rVV10", "starting_structure": "a measured one from the Crystallography Open Database"}, "values": {"mean_charges_e": {"C": -0.05, "H": 0.04, "Se": 0.12, "I": -0.08}, "charges_of_unlike_sites_e": {"C1": 0.02, "C2": 0.03, "C3": -0.13, "C4": -0.12, "H1": 0.03, "H2": 0.0, "H3": 0.02, "H4": 0.03, "H5": 0.07, "H6": 0.07}, "mean_basin_volumes_Å3": {"C": 8.1, "H": 6.4, "Se": 28.0, "I": 45.4}}, "ground_state": {"method": "r²SCAN+rVV10", "program": "our DFT code", "energy_above_hull_meV_per_atom": 106, "magnetic_order": "none"}, "run_times": {"this_property": ["Our DFT code, r²SCAN+rVV10 single point with Bader charges (46 atoms, 80 k-points): 26 s on 16 vCPUs (Intel Xeon)."]}}